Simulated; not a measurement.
{"formula": "Ti2TaNb5", "space_group": "I4/mmm", "property": "orbital make-up of the electronic states", "method": {"name": "r²SCAN, with Löwdin's projections of the states", "program": "our DFT code", "known_error": "In our tests on 61 crystals, our DFT code and VASP agreed within 0.05 eV on a centre and 1 point on a share nine times in ten, but another choice of orbitals often changes a share by 10 to 60% of itself, and typically moves a centre by 0.1 eV, or by 0.3 for an early metal's d and 0.7 for a metal's p."}, "notes": ["Our DFT code projects the states on free atoms' orbitals, made orthogonal by Löwdin's method, and our own script averages over energy, so counts and shares are approximate.", "A shell's centre is the mean energy of the middle 80% of its filled states, over all its element's atoms, and its marks are the means around their 10% and 90% points. Its count includes its share of the bonds, so a formally empty shell has one too.", "Energies are from the Fermi level, and states are counted down to −17 eV. A shell may have gaps between its marks, so its centre is a mean and needn't be a level. Weight in a distant band can pull a mark far out, and the centre too.", "Densities of states are of both spins, and are converged to about 5%, except beside narrow peaks and in dips. Those at the Fermi level are averaged over about 0.1 eV, so beside a steep edge they take in its tail.", "The rest of the states lies in shells that aren't named, such as most elements' outer s, or in no orbital, as between the atoms. Most metals' empty p shells aren't projected on, so their neighbours' counts and shares take in part of that weight.", "These states are calculated without spin–orbit coupling, which would split Ta 5d."], "caution": "The crystal's structure or ground state is in some doubt; see the notes after the results.", "structure": {"cell": {"a": 6.58, "c": 6.576}, "sites": [["Ti", "4c", 0, 0.5, 0], ["Ta", "2a", 0, 0, 0], ["Nb", "2b", 0, 0, 0.5], ["Nb", "8f", 0.25, 0.25, 0.25]], "relaxed_in": "r²SCAN", "starting_structure": "a calculated one from the Alexandria database"}, "values": {"filled_shells": {"Ti 3d": {"electrons_per_atom": 2.8, "centre_eV": -1.25, "lower_mark_eV": -2.9, "upper_mark_eV": -0.2}, "Ta 5d": {"electrons_per_atom": 4.0, "centre_eV": -1.63, "lower_mark_eV": -3.2, "upper_mark_eV": -0.3}, "Nb 4d": {"electrons_per_atom": 4.3, "centre_eV": -1.64, "lower_mark_eV": -3.2, "upper_mark_eV": -0.3}}, "states_at_the_fermi_level_per_eV_per_atom": 1.33, "mean_states_per_eV_per_atom_in_ranges_from_the_fermi_level": {"−1.5 to 0 eV": 1.53, "−0.3 to 0 eV": 1.59, "0 to 0.3 eV": 1.4, "0 to 1.5 eV": 0.8}, "shares_at_the_fermi_level_percent": {"Nb 4d": 49, "Ti 3d": 27, "Ta 5d": 9, "the rest": 15}, "states_at_the_fermi_level_per_eV_per_atom_of_its_element": {"Ti 3d": 1.42, "Ta 5d": 0.97, "Nb 4d": 1.04}}, "ground_state": {"method": "r²SCAN", "program": "our DFT code", "energy_above_hull_meV_per_atom": 45, "magnetic_order": "antiferromagnetic"}, "notes_on_the_results": {"notes": ["Within 1.5 eV of the Fermi level the density of states, per eV and atom and averaged over about 0.1 eV, is highest (1.71) at −0.25 eV. It stays above half of that from −1.68 to +0.68 eV, which reaches beyond those 1.5 eV. Within 1.5 eV of the Fermi level it is lowest (0.35) at +1.10 eV.", "The remaining notes are on the crystal's structure and ground state.", "DFT often gives a metal weak moments that the real one lacks, so this one's may not be real.", "In its magnetic order, a distortion strains the crystal by up to 0.7%, which is averaged out in the structure that is given."]}, "run_times": {"this_property": ["Our DFT code, r²SCAN single point with density of states (16 atoms, 196 k-points, 1,008-point k-mesh for the density of states, spin-polarised): 2.0 min on 16 vCPUs (AMD EPYC)."]}}